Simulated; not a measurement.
{"title": "PH₃ forming from PH₂ and a neighbouring PH, on bare InP(110) (after 3 HCl)", "sort": "an anion's removal by a neighbour's proton", "process": "chemical etching, by neutral molecules or atoms in a vacuum, with no ions, light or solvent", "equation": "*PH₂ + *PH → *P + PH₃(g)", "notation": "A star marks an atom that is bound to the rest of the solid, a dot a dangling bond, and (g) one molecule or atom in the gas.", "surface": "bare InP(110). The surface had already been through *In + *P + HCl(g) → *In–Cl + *P–H. Then came *In + *PH + HCl(g) → *In–Cl + *PH–H. Then came *In + *P + HCl(g) → *In–Cl + *P–H. Each earlier step gave the lowest such product that a search found, whatever its barrier. Their halogens were then tried in other places nearby, which gave a lower form. The search for paths began from the prepared form, but the energies count from one that was found later, and that r²SCAN+rVV10 puts 0.29 eV lower (with In49–Cl63 formed, and In49–P55 parted).", "series": [{"series": "An anion takes a neighbour's proton and leaves (the earlier steps: 3 × HCl)", "what_changes": "the surface and its site", "here": "bare InP(110); PH₂"}], "method": {"slab": "The slab was cut from the bulk crystal, with 5 atomic layers and a bare, relaxed back. The lowest 2 are held. For this record DFT relaxed all but the 24 held atoms of the slab's 66 (In₃₀P₃₀H₃Cl₃), in a periodic cell of 12.49 by 11.77 Å at 90° (1.47 nm²) that is 25 Å high.", "dft": "Plane-wave PAW DFT, with a cutoff of 510 eV (around which the plane waves fade out), a 2×2 mesh of k-points shifted from Γ by 0.5 and 0.5 of a step, Gaussian smearing of 0.01 eV and a dipole correction. Each gas is one molecule in a box, at the same cutoff. Structures were converged on r²SCAN+rVV10's own forces, to 0.03 eV/Å unless a doubt says otherwise, by our optimiser, in which a learned potential only chooses the next point. Each energy is then a single point with a search for lower electronic states, magnetic ones included. The values in HSE06-D3(BJ), rev-vdW-DF2, RPBE and ωB97M-V are such single points on r²SCAN+rVV10's structures, and not those methods' own minima or saddles. RPBE has no dispersion term, so can put a state that dispersion binds, as it does a large adsorbed molecule, far too high.", "search": "Paths were searched with the potential PET-MAD (PET-MAD-S 1.6, learned from r²SCAN without spin), with D3(BJ) added. From 1 choice of reacting atoms it relaxed 95 poses with the bonds half made, tried to climb from 1 of them to saddles, and drove the bonds from 10 other starts, and found 11 paths, repeats included. 2 of the lowest paths were then tried in DFT. The record gives the lowest, preferring those without side reactions. Each saddle has a negative curvature in DFT, and was followed down on both sides. A lower path, or another reaction altogether, may exist. Beside those counts, a second search from 21 new starts, with another learned potential, offered DFT one further path. The lowest product was also sought by a second search, from new starts. DFT also relaxed another form of the surface before the step, which this case's own runs had met.", "zero_point_terms": "They are harmonic, from the vibrations of 16 atoms at and around the reacting bonds, with all the others held."}, "known_errors": ["This sort of step hasn't been checked against measurements. Where 17 saddles from the same search were set against experiments, mostly for small molecules on silicon and metals, r²SCAN+rVV10's energy from the gas was off by 0.38 eV on average (70% of their mean size), and too low in 16.", "In a random 44 steps with a whole barrier, a harder search from another seed moved that by a mean 0.04 eV (3%), and lowered no highest saddle by over 0.05 eV, but in two it found only a barrier 0.3 or 0.5 eV (5 or 48%) higher. Of eight with a partial or stray path, it lowered one by 1.05 eV (75% of those barriers' mean). Of 11 with no barrier, it gave a saddle in one. ", "Energies are electronic ones, extrapolated to no smearing, with no zero-point, thermal or entropy terms and no spin–orbit coupling. They hold for this slab and coverage, and the slab's size wasn't varied for this case.", "A surface that earlier steps prepared may not be in its lowest form. "], "reacting_bonds": {"mechanism_searched": "A proton moves from PH to PH₂, which leaves as PH₃.", "site_and_mechanism": "directly", "bonds_to_form": ["P55–H66"], "bonds_to_break": ["P56–H66"], "bonds_free_to_break_or_stay": ["P55–In49", "P55–In51"]}, "outcome": "One saddle was found on the path. The step's largest rise is from the surface before the step to the products apart.", "values": [{"quantity": "barrier", "definition": "The energy of the saddle less that of the surface before the step.", "eV": {"r²SCAN+rVV10": 0.51, "HSE06-D3(BJ)": 0.55, "rev-vdW-DF2": 0.5, "RPBE": 0.59, "ωB97M-V": 0.84}, "agreement": "The slab's 4 methods with dispersion span 0.34 eV, or 67% of r²SCAN+rVV10's value.", "zero_point_term_to_add_eV": {"r²SCAN+rVV10": -0.08}}, {"quantity": "reverse barrier", "definition": "The energy of the saddle less that of the path's end.", "eV": {"r²SCAN+rVV10": 0.26, "HSE06-D3(BJ)": 0.27, "rev-vdW-DF2": 0.25, "RPBE": 0.28, "ωB97M-V": 0.52}, "agreement": "The slab's 4 methods with dispersion span 0.27 eV, or 104% of r²SCAN+rVV10's value.", "zero_point_term_to_add_eV": {"r²SCAN+rVV10": -0.11}}, {"quantity": "largest rise", "definition": "Each method's own largest rise from one state to a later one, between the reactants and the products, among the states that it calculated. In r²SCAN+rVV10 it's from the surface before the step to the products apart. In r²SCAN+rVV10 its surface after the step lies 0.37 eV above the lowest product found, so a better way to the gas may need up to that much less.", "eV": {"r²SCAN+rVV10": 1.46, "HSE06-D3(BJ)": 1.61, "rev-vdW-DF2": 1.28, "RPBE": 0.84, "ωB97M-V": 1.52}, "agreement": "The slab's 4 methods with dispersion span 0.33 eV, or 23% of r²SCAN+rVV10's value.", "zero_point_term_to_add_eV": {"r²SCAN+rVV10": -0.05}}, {"quantity": "reaction energy", "definition": "The energy of the products apart less that of the surface before the step. It's negative where the step releases energy. The surface after was relaxed from this path's end, and may not be in its lowest form.", "eV": {"r²SCAN+rVV10": 1.46, "HSE06-D3(BJ)": 1.61, "rev-vdW-DF2": 1.28, "RPBE": 0.84, "ωB97M-V": 1.52}, "agreement": "The slab's 4 methods with dispersion agree on the sign, and span 0.33 eV, or 23% of r²SCAN+rVV10's value. RPBE, without dispersion, has the same sign as r²SCAN+rVV10.", "zero_point_term_to_add_eV": {"r²SCAN+rVV10": -0.05}}, {"quantity": "reaction energy to the lowest product found", "definition": "The same equation's energy, to the lowest product of a separate search over sites and conformers, which a learned potential proposed and DFT relaxed. No path to that product was calculated. This case's series take this value. Its route or site: directly. In it In49 is bonded to Cl61, P59, P43 and Cl63; In51 is bonded to Cl65, P57, P45 and Cl63; P56 is bonded to In52, In50 and In39. The lowest product also has In51–Cl65 formed, and In52–Cl65 parted, which its energy includes.", "eV": {"r²SCAN+rVV10": 1.09, "HSE06-D3(BJ)": 1.22, "rev-vdW-DF2": 0.96, "RPBE": 0.53, "ωB97M-V": 1.12}, "agreement": "The slab's 4 methods with dispersion agree on the sign, and span 0.26 eV, or 24% of r²SCAN+rVV10's value. RPBE, without dispersion, has the same sign as r²SCAN+rVV10."}, {"quantity": "reaction energy before anything leaves", "definition": "The energy of the path's end less that of the surface before the step.", "eV": {"r²SCAN+rVV10": 0.25, "HSE06-D3(BJ)": 0.28, "rev-vdW-DF2": 0.25, "RPBE": 0.31, "ωB97M-V": 0.32}, "agreement": "The slab's 4 methods with dispersion agree on the sign, and span 0.07 eV, or 28% of r²SCAN+rVV10's value. RPBE, without dispersion, has the same sign as r²SCAN+rVV10.", "zero_point_term_to_add_eV": {"r²SCAN+rVV10": 0.03}}, {"quantity": "desorption energy of what leaves", "definition": "The energy of the products apart less that of the path's end. It includes the surface's relaxation afterwards, and no barrier to it was searched for. In r²SCAN+rVV10 its surface after the step lies 0.37 eV above the lowest product found, so a better way to the gas may need up to that much less.", "eV": {"r²SCAN+rVV10": 1.21, "HSE06-D3(BJ)": 1.33, "rev-vdW-DF2": 1.02, "RPBE": 0.53, "ωB97M-V": 1.2}, "agreement": "The slab's 4 methods with dispersion agree on the sign, and span 0.31 eV, or 26% of r²SCAN+rVV10's value. RPBE, without dispersion, has the same sign as r²SCAN+rVV10.", "zero_point_term_to_add_eV": {"r²SCAN+rVV10": -0.08}}], "rate_constants": {"about": "log₁₀ of rates in s⁻¹ over one saddle at one site, by harmonic transition-state theory. Each takes its method's energies, and r²SCAN+rVV10's quantum vibrations of the atoms that the zero-point terms cover, with those under 50 cm⁻¹ raised to that. The spread is that of the methods with dispersion. It isn't the whole error, since tunnelling, other paths, anharmonic motion and the other atoms' entropy are left out. None is given where a barrier is too low for the theory, or from a molecule that the method binds by under 3kT. They haven't been checked against measurements, and aren't rates of growth or etching.", "tables": [{"of": "From the surface before the step over the saddle. The products lie above this saddle, so the whole step can be far slower.", "rates": [{"celsius": 25, "log10_per_second": {"r²SCAN+rVV10": 4.9, "HSE06-D3(BJ)": 4.2, "rev-vdW-DF2": 5.1, "RPBE": 3.5, "ωB97M-V": -0.7}, "spread_in_decades": 5.8}, {"celsius": 250, "log10_per_second": {"r²SCAN+rVV10": 8.1, "HSE06-D3(BJ)": 7.7, "rev-vdW-DF2": 8.2, "RPBE": 7.3, "ωB97M-V": 4.9}, "spread_in_decades": 3.3}, {"celsius": 600, "log10_per_second": {"r²SCAN+rVV10": 9.8, "HSE06-D3(BJ)": 9.6, "rev-vdW-DF2": 9.9, "RPBE": 9.4, "ωB97M-V": 7.9}, "spread_in_decades": 2.0}]}, {"of": "Backwards from the path's end over the saddle.", "rates": [{"celsius": 25, "log10_per_second": {"r²SCAN+rVV10": 9.7, "HSE06-D3(BJ)": 9.5, "rev-vdW-DF2": 10.0, "RPBE": 9.3, "ωB97M-V": 5.3}, "spread_in_decades": 4.7}, {"celsius": 250, "log10_per_second": {"r²SCAN+rVV10": 10.9, "HSE06-D3(BJ)": 10.7, "rev-vdW-DF2": 11.0, "RPBE": 10.6, "ωB97M-V": 8.3}, "spread_in_decades": 2.7}, {"celsius": 600, "log10_per_second": {"r²SCAN+rVV10": 11.5, "HSE06-D3(BJ)": 11.5, "rev-vdW-DF2": 11.6, "RPBE": 11.4, "ωB97M-V": 10.0}, "spread_in_decades": 1.6}]}]}, "states": {"about": "All of these are r²SCAN+rVV10's, unless a key names another method. An atom's number is its place in the cell, and a bonded neighbour is any atom within about 1.3 times the sum of the covalent radii, which at a saddle can be a mere contact. Energies count from the surface before the step, with any arriving gas far away. An imaginary wavenumber is from DFT's curvature along a direction that the optimiser's model gave, so its size is a lower limit. Stiff vibrations are the harmonic ones above 1300 cm⁻¹, of the atoms around the reacting bonds alone. A slab's gap and edges are those of the whole thin slab at its k-points, surface states and underside included, so they aren't the material's own. Those points omit Γ, so they can overstate even the slab's gap, and serve only to compare states. Where a molecule has no bound empty level, its LUMO is a state of its box. The dipole is the whole cell's, and is positive where its positive end is on top.", "in_order": [{"state": "the surface before the step", "is": "a minimum", "energy_eV": 0.0, "lengths_Å": {"P55–H66": 3.07, "P56–H66": 1.42, "P55–In49": 5.02, "P55–In51": 2.52}, "stiff_vibrations_per_cm": [2355, 2382, 2406], "bonded_neighbours_Å": {"In49": "Cl61 2.37, Cl63 2.76, P59 2.49, P43 2.52", "In51": "P57 2.52, P55 2.52, P45 2.57, Cl63 2.88", "P55": "H64 1.42, H62 1.43, In51 2.52", "P56": "H66 1.42, In50 2.52, In39 2.56, In52 2.61", "H66": "P56 1.42"}, "bader_charges_e": {"In49": 1.17, "In51": 0.97, "P55": 0.77, "P56": -0.14, "H66": -0.44}, "gap_eV": {"r²SCAN+rVV10": 1.96, "HSE06-D3(BJ)": 2.36}, "band_edges_from_the_vacuum_eV": {"r²SCAN+rVV10": {"highest_filled": -6.28, "lowest_empty": -4.32}, "HSE06-D3(BJ)": {"highest_filled": -6.53, "lowest_empty": -4.17}}, "dipole_e_Å": -0.5}, {"state": "the path's start", "is": "a minimum", "energy_eV": 0.0, "lengths_Å": {"P55–H66": 3.1, "P56–H66": 1.41, "P55–In49": 5.03, "P55–In51": 2.52}}, {"state": "the saddle", "is": "a saddle", "energy_eV": 0.51, "lengths_Å": {"P55–H66": 1.73, "P56–H66": 1.73, "P55–In49": 4.66, "P55–In51": 2.57}, "angles_deg": {"P56–H66–P55": 160, "In49–P55–H66": 71, "In51–P55–H66": 116}, "imaginary_wavenumber_per_cm": 748, "stiff_vibrations_per_cm": [2421, 2450], "bonded_neighbours_Å": {"In49": "Cl61 2.38, Cl63 2.82, P59 2.48, P43 2.51", "In51": "P57 2.50, P45 2.53, P55 2.57, Cl63 2.76", "P55": "H64 1.41, H62 1.41, H66 1.73, In51 2.57", "P56": "H66 1.73, In50 2.51, In39 2.54, In52 2.56", "H66": "P56 1.73, P55 1.73"}, "bader_charges_e": {"In49": 1.16, "In51": 1.01, "P55": 0.91, "P56": -0.76, "H66": 0.09}, "gap_eV": {"r²SCAN+rVV10": 1.94, "HSE06-D3(BJ)": 2.34}, "dipole_e_Å": -0.32}, {"state": "the path's end", "is": "a minimum", "energy_eV": 0.25, "lengths_Å": {"P55–H66": 1.41, "P56–H66": 2.66, "P55–In49": 4.91, "P55–In51": 2.67}, "stiff_vibrations_per_cm": [2375, 2465, 2489], "bonded_neighbours_Å": {"In49": "Cl61 2.38, Cl63 2.86, P59 2.49, P43 2.50", "In51": "P57 2.48, P45 2.49, P55 2.67, Cl63 2.70", "P55": "H64 1.40, H62 1.41, H66 1.41, In51 2.67", "P56": "In50 2.48, In39 2.52, In52 2.54", "H66": "P55 1.41"}, "bader_charges_e": {"In49": 1.15, "In51": 1.02, "P55": 1.61, "P56": -0.82, "H66": -0.43}, "gap_eV": {"r²SCAN+rVV10": 1.89, "HSE06-D3(BJ)": 2.3}, "dipole_e_Å": -0.14}, {"state": "the surface after the step", "is": "a minimum", "bonded_neighbours_Å": {"In49": "Cl61 2.35, Cl63 2.93, P59 2.49, P43 2.51", "In51": "P57 2.43, P45 2.45, Cl63 2.66", "P56": "In50 2.48, In39 2.51, In52 2.54"}, "bader_charges_e": {"In49": 1.16, "In51": 0.97, "P56": -0.76}, "gap_eV": {"r²SCAN+rVV10": 1.79, "HSE06-D3(BJ)": 2.21}, "band_edges_from_the_vacuum_eV": {"r²SCAN+rVV10": {"highest_filled": -6.29, "lowest_empty": -4.5}, "HSE06-D3(BJ)": {"highest_filled": -6.55, "lowest_empty": -4.34}}, "dipole_e_Å": -0.64}, {"state": "the leaving gas", "is": "a molecule of PH₃", "lengths_Å": {"P55–H66": 1.42}, "stiff_vibrations_per_cm": [2397, 2403, 2404], "bonded_neighbours_Å": {"P55": "H66 1.42, H62 1.42, H64 1.42", "H66": "P55 1.42"}, "bader_charges_e": {"P55": 1.52, "H66": -0.51}, "homo_lumo_gap_eV": {"r²SCAN+rVV10": 6.77, "HSE06-D3(BJ)": 6.92}}]}, "structures": {"about": "Positions in Å of the reacting groups and the atoms that hold them, with the vacuum along +z. The minima and saddles are r²SCAN+rVV10's. The slab is periodic in its plane, so two bonded atoms may be printed a cell apart.", "the path's start": "In39 6.28 -2.88 12.45; P43 4.15 -1.49 12.42; P45 8.35 -1.43 12.49; In49 3.86 0.00 14.43; In50 3.99 -5.53 14.15; In51 8.66 -0.10 14.67; In52 8.51 -5.82 14.58; P55 8.09 -1.51 16.68; P56 6.27 -4.50 14.44; P57 10.42 1.70 14.82; P59 2.08 1.69 14.81; Cl61 4.60 -1.26 16.30; H62 9.43 -1.33 17.15; Cl63 6.24 1.40 14.30; H64 7.61 -0.38 17.39; H66 6.12 -3.61 15.54", "the saddle": "In39 6.29 -2.96 12.50; P43 4.17 -1.50 12.42; P45 8.34 -1.47 12.43; In49 3.79 -0.02 14.40; In50 4.10 -5.43 14.23; In51 8.59 -0.03 14.51; In52 8.41 -5.77 14.53; P55 7.72 -1.68 16.28; P56 6.31 -4.31 14.66; P57 10.39 1.67 14.84; P59 2.04 1.70 14.80; Cl61 4.43 -1.21 16.36; H62 8.94 -2.22 16.75; Cl63 6.23 1.39 14.29; H64 7.30 -1.01 17.44; H66 6.79 -3.01 15.68", "the path's end": "In39 6.24 -3.03 12.60; P43 4.17 -1.51 12.44; P45 8.31 -1.51 12.42; In49 3.84 -0.01 14.42; In50 4.16 -5.45 14.21; In51 8.65 0.08 14.31; In52 8.31 -5.74 14.52; P55 8.09 -1.26 16.55; P56 6.26 -4.26 14.80; P57 10.44 1.71 14.82; P59 2.06 1.69 14.81; Cl61 4.72 -1.00 16.40; H62 9.28 -1.74 17.13; Cl63 6.31 1.42 14.26; H64 7.50 -0.56 17.61; H66 7.30 -2.43 16.43"}, "run_times": ["search for the lowest product with the learned potential PET-MAD and D3(BJ), 4 runs (62 to 66 atoms): 107 to 154 s each on 16 vCPUs (AMD EPYC).", "r²SCAN+rVV10 relaxation, with the learned potential PET-MAD choosing the steps, 19 runs (60 to 66 atoms): 28 to 128 s each on 16 vCPUs (AMD EPYC, Intel Xeon).", "r²SCAN+rVV10 single point, with a search for lower electronic states, 23 runs (60 to 66 atoms): 64 to 411 s each on 16 vCPUs (AMD EPYC, AMD EPYC 9755, Intel Xeon, Intel Xeon 6975P-C).", "r²SCAN+rVV10 relaxation of a molecule in the DFT code, with the learned potential PET-MAD choosing the steps, 3 runs (2 to 4 atoms): 11 to 25 s each on 8 vCPUs (AMD EPYC, Intel Xeon).", "r²SCAN+rVV10 single point of a molecule in the DFT code, with a search for lower electronic states, 3 runs (2 to 4 atoms): 14 to 28 s each on 8 vCPUs (AMD EPYC, AMD EPYC 9755, Intel Xeon).", "relaxations with the learned potential PET-MAD and D3(BJ), 3 runs (62 to 66 atoms): 65 to 262 s each on 8 vCPUs (Intel Xeon).", "search for the step's paths with the learned potential PET-MAD and D3(BJ) (66 atoms): 1,012 s on 16 vCPUs (AMD EPYC).", "starts for a second search with the learned potential PET-MAD and D3(BJ) (66 atoms): 134 s on 8 vCPUs (Intel Xeon).", "searches for saddles and their ends with a learned potential, and not DFT (66 atoms): 21 s on one shared H100.", "single points on a second search's paths with the learned potential PET-MAD and D3(BJ) (66 atoms): 43 s on 4 vCPUs (Intel Xeon).", "r²SCAN+rVV10 search for saddles and their ends in the DFT code, with the learned potential PET-MAD choosing the steps (66 atoms): 1,029 s on 16 vCPUs (AMD EPYC).", "first guesses at the step's saddles with the learned potential PET-MAD and D3(BJ) (66 atoms): 203 s on 16 vCPUs (AMD EPYC).", "relaxations with a learned potential, and not DFT (62 atoms): 5 s on one shared H100.", "checks of the proposed structures with the learned potential PET-MAD and D3(BJ) (66 atoms): 21 s on 8 vCPUs (Intel Xeon).", "rev-vdW-DF2 single point, with a search for lower electronic states, 2 runs (62 to 66 atoms): 74 to 80 s each on 16 vCPUs (AMD EPYC, Intel Xeon 6975P-C).", "RPBE single point, with a search for lower electronic states, 2 runs (62 to 66 atoms): 47 to 66 s each on 16 vCPUs (AMD EPYC, Intel Xeon 6975P-C).", "HSE06-D3(BJ) single point, with a search for lower electronic states, 2 runs (62 to 66 atoms): 18 to 24 s each on one H100.", "ωB97M-V single point, with a search for lower electronic states, 2 runs (62 to 66 atoms): 49 to 56 s each on one H100.", "rev-vdW-DF2 single point of a molecule in the DFT code, with a search for lower electronic states (4 atoms): 12 s on 8 vCPUs (AMD EPYC).", "RPBE single point of a molecule in the DFT code, with a search for lower electronic states (4 atoms): 9 s on 8 vCPUs (AMD EPYC).", "HSE06-D3(BJ) single point of a molecule in the DFT code, with a search for lower electronic states (4 atoms): 16 s on 8 vCPUs (AMD EPYC).", "ωB97M-V single point of a molecule in the DFT code, with a search for lower electronic states (4 atoms): 38 s on 8 vCPUs (AMD EPYC).", "rev-vdW-DF2 single points on 3 structures in the DFT code, with a search for lower electronic states (66 atoms): 314 s on 16 vCPUs (Intel Xeon 6975P-C).", "RPBE single points on 3 structures in the DFT code, with a search for lower electronic states (66 atoms): 312 s on 16 vCPUs (Intel Xeon 6975P-C).", "HSE06-D3(BJ) single points on 3 structures in the DFT code, with a search for lower electronic states (66 atoms): 52 s on one H100.", "ωB97M-V single points on 3 structures in the DFT code, with a search for lower electronic states (66 atoms): 178 s on one H100.", "r²SCAN+rVV10 force constants by finite differences in the DFT code, 4 runs (62 to 66 atoms): 664 to 2,808 s each on 16 vCPUs (AMD EPYC, Intel Xeon, Intel Xeon 6975P-C).", "r²SCAN+rVV10 force constants by finite differences in the DFT code (4 atoms): 43 s on 8 vCPUs (AMD EPYC)."]}